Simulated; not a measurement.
{"material": "amorphous Pr₀.₈B₀.₂O₁.₅ on monolayer WS₂", "family": "amorphous insulators on monolayer channels", "design": {"channel": "WS2", "host": "Pr", "guest": "B", "share": 0.2, "nitrogen": 0}, "what": "band alignment of amorphous Pr₀.₈B₀.₂O₁.₅ and monolayer WS₂, as the mean of 16 stacks", "method": "A stack is periodic, with one perfect trigonal prismatic sheet of 12 formula units between the two faces of a film of the insulator. The film was melted and quenched alone by the learned potential PET-MAD, with every mass set to 25 u, and four hydrogens on each face, which extra anions balance (two H₂O in an oxide). Restraints kept it within 21 Å, the anions apart, and each hydrogen on an anion near its face. That potential, with D3's dispersion, laid the sheet on the film and set the stack's height. Then r²SCAN+rVV10 relaxed its atoms for up to about eight steps at Γ, and r²SCAN at one other k-point lined up the sheet and the film's middle by the potentials at their atoms. The insulator's edges are medians over 6 cells of the glass alone, which PET-MAD quenched and r²SCAN relaxed. They are from PBE0 with 1/ε∞ of exact exchange, in one snapshot of PET-MAD's zero-point and 300 K vibrations. The sheet is cut from the 2H crystal, as r²SCAN+rVV10 relaxes that. Its edges are the free sheet's in HSE06, each moved as spin–orbit coupling moves r²SCAN's. The code is our DFT code, but for the crystal, the spin–orbit shifts and the glass's ε∞, which are VASP's. The optical permittivity is from r²SCAN in VASP.", "check_against_measurements": {"summary": "This method failed its check, against 20 barriers for holes by photoemission on MoS₂ and WS₂ of one or more layers. A change of insulator was 1.31 eV off (root mean square), where 0.5 was allowed and predicting no change gives 1.28. The values were 1.0 eV off, and the worst, one each of TiO₂ and ZnO, 2.5 eV. Three changes of channel on silica were 0.95 eV off, against 0.57. Six conduction edges by internal photoemission were from 0.4 eV too low to 1.4 eV too high. These figures are from before hydrogen was tethered to the anions in the melt. The channel's gap, which the barrier for electrons subtracts, is unchecked, as are the density, the permittivity and the bonds.", "properties": {}}, "known_limit": "Where our DFT code holds a lanthanide's 4f shell in the core, it uses pslibrary's PAW files with an added f projector. That projector was set by agreement with VASP, so a repeat in VASP isn't wholly independent.", "caveats": ["The barriers rest on the dipoles of the film's faces, which the potential and the assumed amount of hydrogen set, and the standard errors leave that out. The potential feels no long-range field, and nothing keeps a film unpolarised. So a stack's barriers are for the film's middle, between faces whose own can differ by 2 eV. An insulator that is grown on a sheet may meet it quite differently, and its screening of the sheet's gap isn't included.", "A stack has a gap if r²SCAN gives it over 0.3 eV at its one k-point. The others are averaged in, and the mean is unsound if they are the majority.", "The learned potential treated Pr as La. DFT has Pr with its 4f shell in the core, so the edges leave out any 4f levels.", "By our own rule, a cell is partly crystallised if its cations' strongest Bragg peak is over half a perfect crystal's. Glassy ones have 0.15 to 0.4 of it, and some lie between.", "The hybrid's gaps of these glasses can miss those of real films by about 2 eV either way. Silica's is 9.9 eV against a measured 8.9 (Afanas'ev and Stesmans, 2000).", "The quick quench leaves defects in some films, such as molecules of water, or silicon with under four anions."], "percent_of_stacks_with_a_gap": 100.0, "channel_gap_ev": 2.09, "values": {"electron_barrier_ev": 3.317, "hole_barrier_ev": 0.06, "insulator_gap_ev": 5.466, "density_g_cm3": 5.92, "optical_permittivity": 3.899}, "standard_errors_of_sampling": {"electron_barrier_ev": 0.093, "hole_barrier_ev": 0.094, "insulator_gap_ev": 0.108, "density_g_cm3": 0.032, "optical_permittivity": 0.023}, "standard_deviation_between_stacks_ev": 0.27, "with_the_glass_edges_from": {"r2scan": {"electron_barrier_ev": 2.749, "hole_barrier_ev": -0.905}, "hse06": {"electron_barrier_ev": 3.062, "hole_barrier_ev": -0.247}, "dielectric_dependent_pbe0_at_rest": {"electron_barrier_ev": 3.432, "hole_barrier_ev": 0.191}}, "partly_crystallised_but_counted_with_the_rest": {"stacks": "0 of 16", "cells_of_the_glass": "0 of 6"}, "estimate_for_four_sheets": {"how": "No such stack was calculated. Four free sheets' edges are placed by the potentials at their outermost sheet's atoms, in the monolayer's line-up. They are from a 6×6 k-mesh, which can widen the gap by about 0.1 eV.", "electron_barrier_ev": 3.352, "hole_barrier_ev": 0.441, "channel_gap_ev": 1.674}, "definitions": "The barrier for holes is the channel's valence edge less the insulator's, and that for electrons is the insulator's conduction edge less the channel's. By our own rule, the glass's valence edge passes over one filled level for every 20 anions, which in oxides usually puts it 0.2 to 0.7 eV under the highest, and with nitrogen can put it further. Its conduction edge passes over up to as many empty levels that are spread over fewer than ten atoms.", "run_times": ["r²SCAN and HSE06 on the channel in our DFT code, 2 runs (3 to 12 atoms): 22 to 28 s each on 16 vCPUs (AMD EPYC, Intel Xeon).", "melt, quench and vibrations of the glass with PET-MAD, 6 runs (100 atoms): 1,497 to 2,666 s each on 4 vCPUs (AMD EPYC).", "r²SCAN relaxation of the glass in our DFT code, 6 runs (100 atoms): 175 to 558 s each on 16 vCPUs (AMD EPYC).", "levels of the glass in our DFT code, once with HSE06 and twice with dielectric-dependent PBE0, 6 runs (100 atoms): 219 to 493 s each on 16 vCPUs (AMD EPYC, Intel Xeon).", "melt and quench of the film with PET-MAD, 16 runs (122 atoms): 858 to 2,752 s each on 4 vCPUs (AMD EPYC, Intel Xeon).", "relaxation of the sheet on the film with PET-MAD and D3, 16 runs (158 atoms): 400 to 830 s each on 4 vCPUs (AMD EPYC).", "r²SCAN+rVV10 relaxation of the stack in our DFT code, 16 runs (158 atoms): 98 to 205 s each on 16 vCPUs (AMD EPYC, Intel Xeon)."]}